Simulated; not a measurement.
{"formula": "Mg2ZnRuO6", "space_group": "R3", "property": "Bader charges", "method": {"name": "r²SCAN, with Bader's analysis of the density", "program": "our DFT code", "known_error": "In our tests on over 100 crystals, our DFT code's and VASP's mean charges of an element differed by 0.01 e in the median, and by about 0.3 e at most, in perchlorates, where our DFT code's match a calculation with all the electrons."}, "notes": ["Sites are numbered by element in the order of the structure's list, and are given only where an element's atoms differ by 0.05 e or more.", "A Bader charge is not an oxidation state: in a salt it's usually smaller, and in an alloy it also counts how the atoms share the space.", "Our own script averages the atoms' charges, and gives any maximum of the density on a bond between two like atoms of a non-metal or metalloid to those atoms.", "Electrons between the atoms, as in an electride, count as an atom's unless the density has a maximum there.", "The remaining notes are on the crystal's structure and ground state.", "Without a U, r²SCAN can turn an insulating oxide or halide with moments into a metal.", "r²SCAN can give a metal moments that are too large, or that the real one lacks, and can choose the wrong order."], "caution": "The crystal's structure or ground state is in some doubt; see the notes after the results.", "structure": {"cell": {"a": 5.114, "c": 13.729}, "sites": [["Mg", "3a", 0, 0, 0], ["Mg", "3a", 0, 0, 0.4965], ["Zn", "3a", 0, 0, 0.2171], ["Ru", "3a", 0, 0, 0.6994], ["O", "9b", 0.0004, 0.3633, 0.4333], ["O", "9b", -0.002, 0.7052, 0.6058]], "relaxed_in": "r²SCAN", "starting_structure": "a calculated one from the Alexandria database"}, "values": {"mean_charges_e": {"Mg": 1.76, "Zn": 1.4, "Ru": 2.22, "O": -1.19}, "charges_of_unlike_sites_e": {"O1": -1.14, "O2": -1.24}, "mean_basin_volumes_Å3": {"Mg": 4.6, "Zn": 9.0, "Ru": 9.4, "O": 12.7}}, "ground_state": {"method": "r²SCAN", "program": "our DFT code", "energy_above_hull_meV_per_atom": 55, "magnetic_order": "ferromagnetic"}, "notes_on_the_results": {"notes": ["The remaining notes are on the crystal's structure and ground state.", "The Ru ions lie on a symmetry axis and, by a rough count from the net moment, may have their d level partly filled. Uniform strains that split it led to no clearly lower state, but no run started from a Jahn–Teller distortion that alternates from ion to ion. So r²SCAN could have missed a gap that needs such a distortion, or an order of the orbitals or charges.", "The ground state leaves out spin–orbit coupling, which is strong on Ru, and can change or remove the moments, and with them the order and any gap."]}, "run_times": {"this_property": ["Our DFT code, r²SCAN single point with Bader charges (10 atoms, 1,024 k-points, spin-polarised): 39 s on 16 vCPUs (AMD EPYC)."]}}